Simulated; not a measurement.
{"material": "amorphous SiO₂/largely crystalline HfO₂ with an oxide layer of 75% Gd and 25% Li", "family": "dipole layers between amorphous silica and largely crystalline hafnia", "design": {"dopant": "Gd", "codopant": "Li", "share": 25}, "added_cations_1e14_per_cm2": {"Gd": 5.44, "Li": 1.81}, "method": "Learned potentials made this structure. NEP89 quenched the two films, and PET-MAD relaxed them, and then, with every mass set to 25 u, melted the middle of the stack at 5000 K, held it at 3200 K for 4.5 ps, cooled it to 1400 K in 9 ps and then to 100 K, and relaxed it. r²SCAN in VASP at 420 eV (PAW, Γ point, dipole correction) then relaxed it for up to 12 steps, towards 0.12 eV/Å. Atoms tagged 0 stayed where the potentials put them, and those tagged 2 moved as one body. A threshold shift is the vacuum step of a blank, which is the same stack with a layer of HfO₂, less this stack's. The learned potential is poor for open 4f shells, so it melted Y in place of Gd, and only the DFT relaxation tells the two apart. There Gd is trivalent, with its 4f electrons held in the core, so their levels are left out of the gap. Our DFT code has no PAW file of Eu, Gd or Yb with 4f in the core, so VASP calculated these cells. The undoped ones are our DFT code's.", "check_against_measurements": "This method missed its check: for six elements, differences between mean shifts were 0.32 V off, where 0.25 was allowed and predicting no change gives 0.44. That supports a large change's direction, and not its size. The other quantities are unchecked. Measured with Gd alone, in other stacks: about −0.35 V from a cap of unknown dose, though +0.11 V without the gate's silicon overlayer (Caraveo-Frescas et al., Applied Physics Letters, 2012). No measured shift was compared for Li.", "limits": "There is no silicon channel, gate metal or fixed charge, and the layer was put at the interface by hand. The potentials have no explicit long-range electrostatics. PET-MAD's energies favour large dipoles more than r²SCAN's do, so it probably exaggerates differences between layers. The slab's free faces can set its gap. The melt's height is fixed by an assumed volume for each oxide, which the added thickness mostly repeats.", "note": "This is one small glass. Its step scatters from glass to glass by 0.6 to 1.2 V, depending on the layer, so only the mean of many is a prediction. A state's shares are of its weight inside VASP's PAW spheres, and another division would give other shares.", "zero_of_the_shifts": "The blank only adds HfO₂ to HfO₂, which should shift nothing, yet its vacuum step lies 0.26 ± 0.05 V from that of the stack with no layer, for an unknown cause. So the zero of these shifts is unsure by about that much, and those from the blank were mostly more negative than the measured ones.", "threshold_shift_of_all_cells_V": {"mean": -0.629, "standard_error": 0.085, "cells": 126, "mean_from_the_stack_with_no_layer": -0.366}, "r2SCAN": {"vacuum_step_hafnia_less_silica_eV": -1.317, "slab_gap_eV": 4.176, "highest_filled_state_shares": {"O": 0.95, "Si": 0.0, "Hf": 0.01, "Gd": 0.04, "Li": 0.0}, "lowest_empty_state_shares": {"O": 0.15, "Si": 0.0, "Hf": 0.84, "Gd": 0.01, "Li": 0.0}, "threshold_shift_V": -0.328, "largest_force_left_eV_per_angstrom": 0.239, "dopants": {"Gd": {"effective_coordination_number": 5.31, "oxygen_bond_angstrom": 2.308, "share_of_its_oxygens_on_Si": 0.44, "share_of_its_oxygens_on_Hf": 0.56}, "Li": {"effective_coordination_number": 3.03, "oxygen_bond_angstrom": 1.915, "share_of_its_oxygens_on_Si": 0.71, "share_of_its_oxygens_on_Hf": 0.29}}, "Si_O_Si_bridges": 42, "oxygens_on_one_Si": 12, "O_O_bonds": 0}, "structure_from_the_learned_potentials": {"cell_angstrom": [10.5, 10.5, 29.0], "elements": "O Si Si O O Si Si O O Si O O Si O O O O O Si O O O O O O O O O Si O O Si O O O Si Si O O O Si O O O Si O O Si O O Si Si Si O Si O O O O Si O O Si Si Si O Si Si O O O O O O Hf O Hf Hf O O O O Hf Hf O Hf O O O O O O Hf Hf O O Hf Hf O O Hf O O Hf Hf O O O O Hf Hf O O Hf O O Hf O O O O O Hf O O Hf O Hf O Hf O O O O Hf O O O Hf O O O O Hf O O O O Gd Li O O O Gd O Gd Gd Gd Gd Li O O", "tags": "011101000001011010001111010101010000000011110111101000111001010111011001112211222121221112221211221122122221111211211122121212111222221211221121111111111111111111", "positions_angstrom": [[0.079, 10.281, 7.838], [8.615, 9.096, 13.008], [8.501, 3.835, 11.592], [1.506, 3.626, 9.985], [1.404, 2.57, 7.634], [6.77, 3.139, 9.301], [5.028, 10.358, 7.202], [2.867, 2.865, 5.524], [10.083, 4.404, 7.858], [9.795, 4.608, 6.246], [2.537, 8.238, 8.606], [6.0, 1.827, 9.947], [1.362, 2.436, 6.012], [0.029, 6.759, 12.923], [4.55, 10.482, 11.383], [9.0, 10.304, 5.679], [8.436, 5.779, 14.318], [5.268, 10.115, 8.781], [1.043, 3.939, 8.434], [8.203, 4.44, 5.895], [8.775, 9.072, 9.267], [7.24, 4.929, 11.787], [1.344, 0.996, 11.978], [0.837, 9.297, 10.344], [4.459, 1.349, 6.898], [10.46, 2.956, 14.723], [0.972, 0.906, 5.622], [9.812, 4.753, 11.391], [0.024, 10.211, 6.2], [8.46, 2.82, 12.822], [4.045, 9.175, 6.669], [5.6, 0.255, 10.225], [6.815, 3.069, 7.678], [0.403, 8.743, 5.679], [2.076, 5.134, 8.039], [9.358, 0.05, 8.89], [3.682, 5.298, 8.261], [0.218, 3.483, 5.486], [10.279, 6.094, 5.796], [7.656, 1.917, 5.559], [6.424, 5.841, 10.638], [3.017, 0.846, 14.416], [3.574, 3.462, 12.036], [3.636, 5.193, 9.916], [0.621, 7.326, 6.419], [6.091, 4.623, 9.589], [6.612, 3.676, 14.686], [7.769, 8.432, 10.335], [7.162, 7.025, 9.793], [2.228, 7.192, 6.208], [3.292, 9.746, 14.628], [4.264, 2.882, 6.37], [7.805, 0.562, 6.424], [8.265, 0.832, 7.969], [0.251, 0.075, 11.275], [8.385, 8.023, 11.774], [8.175, 3.19, 10.118], [6.435, 10.212, 6.42], [4.238, 3.925, 7.627], [0.431, 5.891, 11.66], [4.31, 6.599, 7.507], [0.8, 6.753, 10.341], [3.308, 7.849, 7.217], [2.7, 4.304, 10.937], [1.058, 7.994, 9.317], [9.839, 0.877, 10.163], [7.058, 3.302, 6.107], [9.659, 6.806, 14.299], [5.343, 6.509, 11.634], [5.545, 3.432, 5.49], [0.199, 7.421, 8.004], [9.684, 10.149, 12.433], [1.775, 7.374, 19.612], [8.586, 4.125, 16.378], [4.265, 3.884, 21.989], [0.383, 3.887, 23.463], [5.976, 9.344, 19.36], [6.89, 5.524, 15.757], [5.681, 5.639, 21.506], [3.151, 5.634, 21.701], [2.825, 0.383, 23.511], [10.465, 8.67, 17.589], [6.929, 2.134, 23.089], [1.118, 5.499, 19.338], [8.402, 5.635, 21.701], [6.93, 9.133, 23.089], [9.946, 3.828, 19.931], [7.579, 7.374, 16.3], [2.58, 3.619, 15.717], [8.074, 7.383, 23.513], [5.634, 3.887, 23.461], [5.678, 2.137, 21.504], [8.435, 2.663, 14.9], [1.68, 9.132, 23.09], [6.737, 9.633, 10.723], [9.902, 2.232, 17.908], [1.68, 5.633, 23.091], [4.266, 7.385, 21.99], [1.731, 0.273, 18.974], [1.913, 3.47, 18.917], [1.68, 2.134, 23.089], [0.384, 0.387, 23.462], [7.056, 0.589, 19.627], [9.517, 3.884, 21.989], [9.516, 7.386, 21.989], [0.383, 7.389, 23.465], [0.429, 2.138, 21.505], [8.134, 0.839, 15.95], [9.764, 0.342, 19.782], [8.903, 7.435, 17.897], [5.794, 5.527, 19.343], [3.152, 9.133, 21.701], [4.921, 9.492, 14.766], [8.519, 3.983, 18.473], [8.075, 0.383, 23.512], [5.279, 5.027, 17.344], [8.447, 0.719, 18.116], [4.448, 3.988, 19.762], [2.824, 7.381, 23.514], [3.151, 2.136, 21.7], [7.001, 3.883, 19.838], [8.402, 9.135, 21.701], [3.504, 3.993, 17.457], [2.826, 3.884, 23.514], [2.212, 5.55, 17.634], [9.515, 0.385, 21.988], [4.535, 0.322, 19.805], [5.757, 2.211, 19.357], [9.546, 7.622, 19.849], [4.265, 0.385, 21.988], [5.633, 0.389, 23.462], [0.431, 5.639, 21.506], [8.402, 2.136, 21.699], [5.633, 7.388, 23.464], [0.674, 8.984, 19.426], [0.43, 9.138, 21.505], [10.094, 5.565, 18.051], [7.576, 5.859, 18.397], [6.93, 5.633, 23.09], [5.68, 9.138, 21.506], [5.186, 7.43, 19.69], [7.281, 2.363, 17.958], [8.076, 3.883, 23.513], [0.67, 1.987, 19.432], [7.797, 9.203, 18.13], [5.532, 6.183, 14.502], [1.819, 5.137, 12.05], [4.39, 2.156, 17.775], [3.461, 0.187, 17.602], [2.87, 10.451, 12.058], [9.228, 8.393, 14.337], [7.157, 9.562, 13.498], [0.193, 6.571, 15.515], [5.19, 8.673, 12.678], [5.298, 9.603, 17.523], [0.534, 4.558, 16.193], [6.828, 9.399, 15.793], [5.362, 4.617, 13.139], [1.906, 2.442, 13.687], [1.196, 8.081, 16.23], [3.053, 8.95, 13.226], [2.559, 9.358, 16.019]]}, "structure_after_r2SCAN": {"cell_angstrom": [10.5, 10.5, 29.0], "elements": "O Si Si O O Si Si O O Si O O Si O O O O O Si O O O O O O O O O Si O O Si O O O Si Si O O O Si O O O Si O O Si O O Si Si Si O Si O O O O Si O O Si Si Si O Si Si O O O O O O Hf O Hf Hf O O O O Hf Hf O Hf O O O O O O Hf Hf O O Hf Hf O O Hf O O Hf Hf O O O O Hf Hf O O Hf O O Hf O O O O O Hf O O Hf O Hf O Hf O O O O Hf O O O Hf O O O O Hf O O O O Gd Li O O O Gd O Gd Gd Gd Gd Li O O", "tags": "011101000001011010001111010101010000000011110111101000111001010111011001112211222121221112221211221122122221111211211122121212111222221211221121111111111111111111", "positions_angstrom": [[0.079, 10.281, 7.838], [8.735, 9.261, 12.88], [8.528, 3.979, 11.577], [1.49, 3.625, 9.985], [1.404, 2.57, 7.634], [6.81, 3.146, 9.302], [5.028, 10.358, 7.202], [2.867, 2.865, 5.524], [10.083, 4.404, 7.858], [9.795, 4.608, 6.246], [2.537, 8.238, 8.606], [6.1, 1.804, 9.944], [1.362, 2.436, 6.012], [0.327, 6.912, 12.96], [4.607, 10.492, 11.386], [9.0, 10.304, 5.679], [8.595, 6.119, 14.095], [5.268, 10.115, 8.781], [1.043, 3.939, 8.434], [8.203, 4.44, 5.895], [8.821, 9.065, 9.251], [7.199, 4.964, 11.796], [1.504, 1.03, 11.888], [0.899, 9.361, 10.309], [4.459, 1.349, 6.898], [10.676, 3.227, 14.616], [0.972, 0.906, 5.622], [9.79, 4.969, 11.4], [0.024, 10.211, 6.2], [8.601, 2.982, 12.818], [4.045, 9.175, 6.669], [5.645, 0.243, 10.218], [6.815, 3.069, 7.678], [0.403, 8.743, 5.679], [2.076, 5.134, 8.039], [9.358, 0.05, 8.89], [3.682, 5.298, 8.261], [0.218, 3.483, 5.486], [10.279, 6.094, 5.796], [7.656, 1.917, 5.559], [6.396, 5.831, 10.616], [3.09, 1.005, 14.702], [3.597, 3.455, 11.974], [3.632, 5.206, 9.904], [0.621, 7.326, 6.419], [6.082, 4.61, 9.574], [6.774, 4.017, 14.621], [7.824, 8.41, 10.319], [7.216, 6.996, 9.816], [2.228, 7.192, 6.208], [3.462, 9.886, 14.661], [4.264, 2.882, 6.37], [7.805, 0.562, 6.424], [8.265, 0.832, 7.969], [0.35, 0.194, 11.178], [8.551, 8.095, 11.728], [8.218, 3.284, 10.12], [6.435, 10.212, 6.42], [4.238, 3.925, 7.627], [0.505, 5.992, 11.677], [4.31, 6.599, 7.507], [0.863, 6.821, 10.347], [3.308, 7.849, 7.217], [2.706, 4.298, 10.901], [1.064, 8.031, 9.297], [9.922, 0.967, 10.067], [7.058, 3.302, 6.107], [9.851, 7.098, 14.244], [5.286, 6.512, 11.557], [5.545, 3.432, 5.49], [0.199, 7.421, 8.004], [9.742, 10.348, 12.3], [2.166, 7.877, 19.26], [8.832, 4.591, 16.202], [4.664, 4.346, 21.693], [0.783, 4.348, 23.167], [6.326, 9.783, 19.099], [7.121, 5.915, 15.518], [6.08, 6.101, 21.21], [3.55, 6.096, 21.405], [3.224, 0.844, 23.216], [10.778, 9.135, 17.327], [7.328, 2.595, 22.793], [1.525, 6.025, 19.088], [8.802, 6.096, 21.405], [7.329, 9.594, 22.794], [10.269, 4.191, 19.675], [7.833, 7.697, 16.145], [3.003, 4.035, 15.418], [8.474, 7.844, 23.217], [6.033, 4.349, 23.165], [6.077, 2.598, 21.208], [8.636, 3.02, 14.849], [2.079, 9.593, 22.795], [6.774, 9.594, 10.675], [10.236, 2.675, 17.598], [2.079, 6.094, 22.796], [4.666, 7.846, 21.694], [2.056, 0.752, 18.709], [2.194, 3.918, 18.476], [2.079, 2.595, 22.793], [0.783, 0.848, 23.167], [7.407, 1.018, 19.358], [9.916, 4.346, 21.693], [9.915, 7.847, 21.694], [0.782, 7.85, 23.169], [0.828, 2.599, 21.21], [8.4, 1.192, 15.762], [10.121, 0.806, 19.501], [9.306, 7.796, 17.598], [6.142, 6.004, 19.095], [3.551, 9.595, 21.405], [5.109, 9.784, 14.654], [8.823, 4.434, 18.28], [8.474, 0.844, 23.216], [5.636, 5.521, 17.109], [8.785, 1.113, 17.881], [4.761, 4.47, 19.47], [3.224, 7.842, 23.218], [3.55, 2.597, 21.404], [7.289, 4.307, 19.574], [8.801, 9.596, 21.405], [3.879, 4.463, 17.196], [3.225, 4.345, 23.219], [2.567, 6.044, 17.33], [9.915, 0.846, 21.692], [4.9, 0.803, 19.539], [6.105, 2.636, 19.073], [9.964, 8.058, 19.568], [4.664, 0.846, 21.692], [6.032, 0.85, 23.166], [0.83, 6.1, 21.211], [8.801, 2.597, 21.403], [6.032, 7.849, 23.169], [1.01, 9.462, 19.128], [0.829, 9.599, 21.209], [10.45, 5.957, 17.921], [7.965, 6.339, 18.326], [7.33, 6.094, 22.795], [6.08, 9.599, 21.21], [5.481, 7.887, 19.453], [7.645, 2.782, 17.711], [8.475, 4.344, 23.218], [0.994, 2.452, 19.138], [8.136, 9.584, 17.912], [5.701, 6.58, 14.302], [1.846, 5.134, 12.02], [4.769, 2.662, 17.49], [3.753, 0.686, 17.273], [2.873, 10.238, 11.819], [9.441, 8.679, 14.21], [7.276, 9.71, 13.347], [0.212, 6.895, 15.593], [5.293, 8.647, 12.724], [5.619, 10.084, 17.308], [0.845, 4.784, 16.098], [7.094, 9.747, 15.635], [5.258, 4.786, 13.22], [2.057, 2.51, 13.581], [1.736, 8.009, 16.381], [3.138, 9.081, 13.292], [2.92, 9.39, 16.094]]}, "run_times": ["melt and quench of 2 cells with the learned potential PET-MAD, 64 runs (162 atoms): 2,185 to 7,418 s each on 4 vCPUs (AMD EPYC, Intel Xeon).", "r²SCAN relaxation in VASP, 126 runs (162 atoms): 1,263 to 5,955 s each on 16 vCPUs (AMD EPYC, Intel Xeon).", "HSE06 single point in VASP, 4 runs (162 atoms): 1,555 to 2,656 s each on 16 vCPUs (AMD EPYC)."]}